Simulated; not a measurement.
{"formula": "V2MnRh3", "space_group": "Cmmm", "property": "magnetic ground state among collinear orders", "method": {"name": "r²SCAN", "program": "dft", "known_error": "On metals of V to Ni other than oxides and halides in our tests, it told rightly whether a magnet has a net moment or is an antiferromagnet in 82 of 96, made strong magnets' net moments 14% too large on average, and gave moments to 13 of 22 that have no magnetic order. Its competing phases and elements may have used any of our builds. Put on one zero, their energies agreed within 0.13 meV per atom in nine of ten, but about one magnetic run in fifty ended in another state."}, "notes": ["The moments are spins alone, and a site's is that within a sphere whose radius is about 0.4 of its atom's shortest bond.", "A label such as Rh1 counts that element's sites, in the structure's order.", "Moments that are too large can reverse the polarisation's sign, as they do in iron.", "In our tests r²SCAN made most magnetic metals' net moments too large, a few by over half. A weak moment can be several times too large, and even a large one may not be real."], "caution": "Some of these results are doubtful; see the notes after them.", "values": {"magnetic_order": "ferrimagnetic", "kind_of_order_is_decided_in_this_method": true, "net_moment_μB_per_formula_unit": 1.29, "magnetisation_T": 0.18, "site_moments_μB": {"V": -1.22, "Mn": 3.62, "Rh1": 0.2, "Rh2": 0.1}, "spin_polarisation_at_fermi_level_percent": -32, "list_of_orders": [{"order": "parallel spins on Mn with V opposed", "energy_meV_per_magnetic_atom": 0}, {"order": "spins opposed in none of the Mn–Mn pairs at 3.56 Å, none at 3.91 Å and half at 6.19 Å", "energy_meV_per_magnetic_atom": 39}, {"order": "spins opposed in none of the Mn–Mn pairs at 3.56 Å, none at 3.91 Å and all at 6.19 Å", "energy_meV_per_magnetic_atom": 72}, {"order": "spins opposed in all of the Mn–Mn pairs at 3.56 Å, none at 3.91 Å and none at 6.19 Å", "energy_meV_per_magnetic_atom": 87}]}, "structure": {"cell": {"a": 3.91, "b": 11.738, "c": 3.561}, "sites": [["V", "4i", 0, 0.3326, 0], ["Mn", "2a", 0, 0, 0], ["Rh", "2c", 0.5, 0, 0.5], ["Rh", "4j", 0, 0.1683, 0.5]], "relaxed_in": "r²SCAN", "starting_structure": "a calculated one from the Alexandria database"}, "ground_state": {"method": "r²SCAN", "program": "dft", "energy_above_hull_meV_per_atom": 13}, "notes_on_the_results": {"notes": ["By their coarse meshes of k-points, the list's energies can be several meV off.", "The polarisation is averaged over about 0.1 eV, and is negative since it favours the minority spin.", "Spins are parallel out to 2.75 Å, and opposed in all of the Mn–V pairs at 2.77 Å and in none of the Mn–Mn pairs at 3.56 Å.", "This is the lowest state found from eight collinear starts. The list's distances and energies, per V or Mn atom, are from rougher runs with fewer k-points, on the structure relaxed from parallel spins. With the two compared states relaxed and with the full k-points, the best other state of short period whose large spins aren't parallel (spins opposed in none of the pairs at 3.56 Å, none at 3.91 Å and all at 6.19 Å) lies 70 meV per V or Mn atom higher. An order that turns over less often, as with two layers up and two down, or unevenly, as with one spin in four, lies closer to parallel spins, at +39 meV per V or Mn atom in the rougher runs, but isn't counted as the best other state. The list leaves out further states, from +111 up."]}}